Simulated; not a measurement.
{"formula": "Zr4NbFe5", "space_group": "P4/mmm", "property": "magnetic ground state among collinear orders", "method": {"name": "r²SCAN", "program": "dft", "known_error": "On metals of V to Ni other than oxides and halides in our tests, it told rightly whether a magnet has a net moment or is an antiferromagnet in 82 of 96, made strong magnets' net moments 14% too large on average, and gave moments to 13 of 22 that have no magnetic order. Its competing phases and elements may have used any of our builds. Put on one zero, their energies agreed within 0.13 meV per atom in nine of ten, but about one magnetic run in fifty ended in another state."}, "notes": ["The moments are spins alone, and a site's is that within a sphere whose radius is about 0.4 of its atom's shortest bond.", "A label such as Fe1 counts that element's sites, in the structure's order.", "r²SCAN puts the magnetic metals Cr, Fe and Co too low in energy beside many of their compounds, so one that has been made can seem unstable, most of all where that element is among its competing phases.", "Plain r²SCAN's moments in the antiferromagnetic metals that we tested were about right where the measured ones are large, but 1 to 2 μB too high where those are about 2 μB or less. Plain r²SCAN also gives moments, small or large, to many metals that have no magnetic order."], "caution": "Some of these results are doubtful; see the notes after them.", "values": {"magnetic_order": "antiferromagnetic", "kind_of_order_is_decided_in_this_method": true, "net_moment_μB_per_formula_unit": 0.0, "site_moments_μB": {"Fe1": [1.44, -1.44], "Fe2": [1.68, -1.68], "Fe3": [1.45, -1.45]}, "list_of_orders": [{"order": "spins opposed in all of the Fe2–Fe2 pairs at 2.90 Å, none of the Fe1–Fe1 pairs at 3.19 Å, none of the Fe1–Fe3 pairs at 3.26 Å and none of the Fe2–Fe3 pairs at 3.31 Å (1.9 μB on Fe)", "energy_meV_per_magnetic_atom": -3.5}, {"order": "Fe opposed to Nb (spins opposed in all of the Fe2–Nb pairs at 2.68 Å, none of the Fe2–Fe2 pairs at 2.90 Å, none of the Fe1–Fe1 pairs at 3.19 Å, none of the Fe1–Fe3 pairs at 3.26 Å and none of the Fe2–Fe3 pairs at 3.31 Å) (0.7 μB on Nb and 2.0 μB on Fe)", "energy_meV_per_magnetic_atom": 0}, {"order": "the ground state's order (spins opposed in none of the Fe2–Fe2 pairs at 2.90 Å, half of the Fe1–Fe1 pairs at 3.19 Å, none of the Fe1–Fe3 pairs at 3.26 Å and none of the Fe2–Fe3 pairs at 3.31 Å)", "energy_meV_per_magnetic_atom": 0.4}]}, "structure": {"cell": {"a": 3.147, "c": 15.964}, "sites": [["Zr", "2g", 0, 0, 0.1982], ["Zr", "2g", 0, 0, 0.3993], ["Nb", "1a", 0, 0, 0], ["Fe", "1d", 0.5, 0.5, 0.5], ["Fe", "2h", 0.5, 0.5, 0.0916], ["Fe", "2h", 0.5, 0.5, 0.2975]], "relaxed_in": "r²SCAN", "starting_structure": "a guess, made by putting other elements into a known structure and scaling its cell"}, "ground_state": {"method": "r²SCAN", "program": "dft", "energy_above_hull_meV_per_atom": 138}, "notes_on_the_results": {"notes": ["By their coarse meshes of k-points, the list's energies can be several meV off.", "Spins are parallel out to 2.93 Å, and opposed in half of the Fe1–Fe1 pairs at 3.15 Å and in half of the Fe2–Fe2 pairs at 3.15 Å. The spins form alternating (100) layers, 3.1 Å apart.", "This is the lowest state found from 41 collinear starts. The list's distances and energies, per Fe, are from rougher runs with fewer k-points, on the structure relaxed from parallel spins. With the two compared states relaxed and with the full k-points, this state lies 12.7 meV per Fe below the state that parallel spins led to. The order that is lowest in the list ends 8.0 meV per Fe above this one. Some spins of a parallel start turned over by themselves, so there is no relaxed parallel state to compare with. The list leaves out further states, from +3.6 up.", "In its magnetic order, a distortion strains the crystal by up to 1.0%, which is averaged out in the structure that is given."]}}